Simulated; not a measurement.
{"what": "the F 1s, Al 2p and O 1s XPS lines at a defect", "defect": "a dangling bond on O, backed by one Al", "passivant": "F in place of the O", "place": "0.3 Å into the amorphous Al₂O₃ from interface 2, monolayer MoS₂ over amorphous Al₂O₃", "stack": "amorphous Al₂O₃ on monolayer MoS₂", "series": ["XPS lines: F in place of the O on the dangling bonds in a stack of amorphous Al₂O₃ on monolayer MoS₂"], "model": "The clean cell has 210 atoms and is 12.7 × 11.0 Å in the plane. It repeats 6 Å of monolayer MoS₂ and 13 Å of amorphous Al₂O₃, with no vacuum. The periodic stack alternates unstrained monolayer MoS₂ with amorphous Al₂O₃, whose outermost O atoms are 11 Å apart, across van der Waals gaps. The oxide's faces have 2.9 hydroxyl groups per nm². The oxide was melted and quenched alone, between flat walls, on the learned potential NEP89, and then annealed on the learned potential PET-MAD, while a restraint kept the film from polarising along the normal. This one was chosen from 8 that r²SCAN+rVV10 relaxed, by their energies, gaps, built-in fields and odd coordinations. r²SCAN+rVV10 aged it by keeping whichever of 168 local disturbances lowered it, and relaxed its atoms and its period. It is one model of many possible local structures. The disorder of so small a cell leaves a built-in field of about 0.4 V/nm in the film, in HSE06, which shifts its levels with depth.", "method": "XPS binding energies by ΔSCF in VASP 6.6.1, with plane waves to 420 eV and PAW potentials, in the screened hybrid HSE06, the meta-GGA r²SCAN and the GGA PBEsol, each self-consistent. A binding energy is the total energy with one core electron taken from one atom, less the ground state's, with the atoms held. The valence electrons relax about the hole. The hole is spherical and has no spin, and the other core electrons are frozen, so there are no multiplets, spin–orbit splittings, satellites or widths. The structures were relaxed beforehand in our DFT code's HSE06 with D3(BJ). The runs have the one k-point (¼, ¼, ¼). The electron leaves the cell, and the hole's periodic images are removed by this study's own solution of Komsa and Pasquarello's model, with the layers' calculated optical permittivities. That leaves a lone hole at its nearest interface, with the thick layer on each side going on for ever, and with any layer of under 8.5 Å between them as it is. No layer has free carriers. That model has 0.9 Å of vacuum on each side of the monolayer, which best fitted the calculated potential about holes in such stacks. The defect has the lowest form that a search found near its site, from starts that were built by rule or proposed by learned potentials. It's named as it was built, and its bonds show what it became. Only a few of the added and near atoms have a hole. Most near ones were picked for a bond to an added atom or for the largest change of their potential in our DFT code, so they aren't typical. Each charge has the spin that a search for lower electronic states found in our DFT code, and keeps it with the hole. Of the charges that stayed at the defect, those given are up to three that HSE06 has lowest as the Fermi level crosses the gap of monolayer MoS₂, with the one at its top, and the neutral one of a bare O vacancy. None under −4 was tried, and those over +4 only for some impurities and added protons. The defect's own images are removed by that model too, with static permittivities, and its cell is lined up with the clean stack at the far atoms. The PAW files are Al_GW, F, H, Mo_sv, O and S_GW. VASP's warning from BRMIX comes once, as a charged cell's run starts from neutral atoms' densities, and is harmless there. Where mixing didn't settle, a run went on by direct minimisation, and any error from FEXCP is that first try's.", "known_errors": "Against measurements, this study's HSE06 values (r²SCAN's at metals) were off on average by 0.32 eV (28.4%) in 55 shifts of atoms at interfaces or defects (with the right sign in 50 of the 51 of 0.3 eV or more), 0.33 eV (12.1%) in 16 shifts between layers (with the right sign in 16 of the 16 of 0.3 eV or more) and 0.42 eV (42% of a typical shift of 1 eV) in 38 lines counted from another element's or from a metal's Fermi level. Our marks are 25% with nine right signs in ten for each of the first two groups, and 0.5 eV for the third. By those, the first misses. Without GeO₂'s values, whose miss led us to change Ge's PAW file, the first group was 0.29 eV (26.6%) off, and the first misses. 49 more measured values have no calculated one. A measured peak's assignment to a bonding is itself often inferred, and some were measured on another shell, as Ga's and Ge's 3d. Of the shifts in the first two groups, O's 12 were 0.50 eV (32.1%) off. As a test of the frozen core, HSE06's shifts between gas molecules were set against all-electron ΔSCF in PySCF: F 1s was, on average over 9 shifts, 0.05 eV (3%) off, mostly too large; Al 2p was, on average over 2 shifts, 0.15 eV (12%) off; O 1s was, on average over 15 shifts, 0.02 eV (1%) off. In r²SCAN, a cell of twice the area moved six shifts in three clean stacks by up to 0.04 eV (4% of a shift of 1 eV), and a 4 × 4 mesh of k-points by up to 0.01. A shift between two layers includes this model's interface dipole. Its error can only be judged from the band offsets, which have the functional's own error too. In our DFT code's HSE06 its barrier for holes from MoS₂ into amorphous Al₂O₃, as a mean over its interfaces, is 2.48 eV (75%) under one laboratory's measurement, which was probably on sapphire. Over this study's defects the size checks average 0.02, 0.03 and 0.07 eV at charges 0, ±1 and ±2 (about 9, 3 and 6% of the initial-state changes), though far-reaching forms have none. At ±3 and ±4, where few have one, the correction for the defect's images averages 0.4 eV (25%). No higher charge has one, so those are the least sure. ", "conventions": "A shift is positive where the binding energy is higher, and counts from a layer's mean line in the clean stack: Al 2p and O 1s from that of the amorphous Al₂O₃. A mean line is that of the layer's regular inner atoms, with their mean initial state and the mean screening of up to three of them. A shift's initial-state part is that of the core's Kohn–Sham level in the ground state, and its final-state part is the rest, which comes from how the hole is screened. Each binding energy is calculated as a difference from the same line in a gas, and put on an absolute scale by the measured F 1s at 694.23 eV in HF (as given in Huang, J. Chem. Theory Comput., 20, 7990, 2024), Al 2p at 79.33 eV in Al(C₅H₇O₂)₃ (as given in Schaaf, Lawrence Berkeley Laboratory preprint LBL-4176, 1975, on an old scale that is probably about 0.2 eV low) and O 1s at 539.9 eV in H₂O (as given in Huang, J. Chem. Theory Comput., 20, 7990, 2024). A shift uses no measured value. The valence edge of monolayer MoS₂ is the lone sheet's, at the layer's middle in the clean stack, in each functional's own bands, and a crystal's includes spin–orbit coupling. Its distance from this cell's last filled level is our DFT code's, with r²SCAN's for PBEsol. A measurement from the Fermi level is higher by that level's height over the edge. An IAO charge is an atom's charge in our DFT code's intrinsic atomic orbitals, in HSE06, without the hole. Atoms keep their numbers in the clean stack. A depth counts from the plane that divides two layers, which an interface's own atoms can lie on either side of. Interface 1 is monolayer MoS₂ under amorphous Al₂O₃. Interface 2 is monolayer MoS₂ over amorphous Al₂O₃. Added atoms follow the last. A change is an atom's binding energy with the defect, less its own in the clean stack. Places in Å count from the defect's centre, with z across the layers.", "mean_lines_of_the_clean_stack": [{"line": "Al 2p", "layer": "amorphous Al₂O₃", "inner_atoms": 42, "of_which_a_hole_counts_in_the_mean": 3, "shift_eV": "the zero", "Al 2p binding energy from the valence edge of monolayer MoS₂, eV": {"HSE06": 72.83, "r²SCAN": 73.14, "PBEsol": 73.28}, "standard_deviation_of_their_initial_state_shifts_in_PBEsol_eV": 0.37, "slope_of_the_layer's_initial_state_shifts_along_z_in_PBEsol_eV_per_nm": 0.35, "part of the line that is screening by the other layers, in the continuum model, eV": -0.05}, {"line": "O 1s", "layer": "amorphous Al₂O₃", "inner_atoms": 63, "of_which_a_hole_counts_in_the_mean": 3, "shift_eV": "the zero", "O 1s binding energy from the valence edge of monolayer MoS₂, eV": {"HSE06": 529.27, "r²SCAN": 529.65, "PBEsol": 529.88}, "standard_deviation_of_their_initial_state_shifts_in_PBEsol_eV": 0.46, "slope_of_the_layer's_initial_state_shifts_along_z_in_PBEsol_eV_per_nm": 0.35, "part of the line that is screening by the other layers, in the continuum model, eV": -0.05}], "the_same_atoms_in_the_clean_stack": [{"atom": "Al69", "place": "1.9 Å into the amorphous Al₂O₃ from interface 2", "bonds_angstrom": {"O132": 1.717, "O180": 1.736, "O192": 1.812, "O169": 1.814}, "iao_charge": 1.37, "Al 2p shift, eV": {"HSE06": 0.64, "r²SCAN": 0.61, "PBEsol": 0.62}, "parts_of_PBEsol's_shift_eV": {"initial_state": 0.61, "final_state": 0.01}}, {"atom": "O164", "place": "2.1 Å into the amorphous Al₂O₃ from interface 2", "bonds_angstrom": {"H208": 0.972, "Al92": 1.763, "Al68": 1.961}, "bond_angles_degrees": [92, 125, 134], "iao_charge": -0.81, "O 1s shift, eV": {"HSE06": 1.01, "r²SCAN": 1.0, "PBEsol": 0.92}, "parts_of_PBEsol's_shift_eV": {"initial_state": 0.51, "final_state": 0.41}}], "with_the_defect": [{"charge": "0", "net_spin_moment_mu_B": 0, "Fermi levels at which our DFT code's HSE06 has it lowest of the charges that stayed at the defect, in eV over the valence edge of monolayer MoS₂ where that layer comes nearest, in a gap of 2.12 eV": [0.0, 2.12], "place": "0.8 Å into the amorphous Al₂O₃ from interface 2", "new_bonds_angstrom": {"Al69–F211": 1.66}, "atoms_with_a_hole": [{"atom": "F211", "which": "added", "place": "0.8 Å into the amorphous Al₂O₃ from interface 2", "bonds_angstrom": {"Al69": 1.661}, "iao_charge": -0.6, "F 1s binding energy from the valence edge of monolayer MoS₂, eV": {"HSE06": 683.44, "r²SCAN": 683.84, "PBEsol": 683.97}}, {"atom": "Al69", "which": "bonded to the added F", "place": "1.9 Å into the amorphous Al₂O₃ from interface 2", "bonds_angstrom": {"F211": 1.661, "O180": 1.735, "O169": 1.807, "O192": 1.809}, "iao_charge": 1.43, "Al 2p shift, eV": {"HSE06": 0.88, "r²SCAN": 0.84, "PBEsol": 0.82}, "parts_of_PBEsol's_shift_eV": {"initial_state": 0.7, "final_state": 0.12}, "change_eV": {"HSE06": 0.25, "r²SCAN": 0.23, "PBEsol": 0.21}, "parts_of_PBEsol's_change_eV": {"initial_state": 0.09, "final_state": 0.12}}, {"atom": "O164", "which": "3.0 Å from the defect's centre", "place": "2.2 Å into the amorphous Al₂O₃ from interface 2", "bonds_angstrom": {"H208": 0.955, "Al92": 1.769, "Al68": 1.976}, "bond_angles_degrees": [92, 126, 137], "iao_charge": -0.8, "O 1s shift, eV": {"HSE06": 1.59, "r²SCAN": 1.57, "PBEsol": 1.48}, "parts_of_PBEsol's_shift_eV": {"initial_state": 0.94, "final_state": 0.54}, "change_eV": {"HSE06": 0.58, "r²SCAN": 0.58, "PBEsol": 0.56}, "parts_of_PBEsol's_change_eV": {"initial_state": 0.43, "final_state": 0.13}}], "near_atoms_angstrom": {"F211": [0.0, 0.0, 0.0], "Al69": [0.75, 0.98, -1.11], "H208": [-2.46, -0.09, -0.48], "H209": [0.46, 2.56, 0.62], "O192": [0.91, 2.56, -0.24], "O156": [0.49, -1.15, -2.55], "O169": [2.39, 0.4, -1.6], "O180": [-0.14, 1.49, -2.51], "S28": [1.52, -0.92, 2.39], "O164": [-2.72, 0.18, -1.36], "S16": [-1.69, -0.91, 2.39], "S3": [-0.1, 1.85, 2.46], "Al95": [2.23, -1.27, -2.27], "Al62": [-0.39, 0.16, -3.67], "Al89": [-0.8, -2.41, -2.79], "O157": [-2.45, -2.45, -2.03], "O188": [3.0, -2.66, -1.48]}, "PBEsol's initial-state changes of the near atoms' lines, with no hole, eV": {"Al69 2p": 0.09, "O192 1s": -0.02, "O156 1s": 0.02, "O169 1s": -0.06, "O180 1s": 0.02, "S28 2p": -0.11, "O164 1s": 0.43, "S16 2p": -0.02, "S3 2p": -0.02, "Al95 2p": 0.0, "Al62 2p": 0.0, "Al89 2p": 0.06, "O157 1s": 0.03, "O188 1s": -0.02}}], "agreement_of_the_functionals_on_the_changes": {"margin": 0.1, "all methods": {"on_each_atom's_sign": {"agree": 2, "disagree": 0}, "on_each_pair's_order": {"agree": 1, "disagree": 0}}, "r²SCAN against HSE06": {"on_each_atom's_sign": {"agree": 2, "disagree": 0}, "on_each_pair's_order": {"agree": 1, "disagree": 0}, "mean_difference": -0.01, "mean_absolute_difference_as_percent_of_the_mean_size": 2.4, "mean_absolute_difference_in_changes_between_atoms_as_percent_of_their_mean_size": 6.1}, "PBEsol against HSE06": {"on_each_atom's_sign": {"agree": 2, "disagree": 0}, "on_each_pair's_order": {"agree": 1, "disagree": 0}, "mean_difference": -0.03, "mean_absolute_difference_as_percent_of_the_mean_size": 7.2, "mean_absolute_difference_in_changes_between_atoms_as_percent_of_their_mean_size": 6.1}}, "median minutes for one hole on 32 CPUs, with each functional starting from the last one's orbitals": {"PBEsol": 2.4, "r²SCAN": 3.5, "HSE06": 16.0}, "run_times": ["single points of the ground state in VASP, in PBEsol, then r²SCAN, then HSE06, 2 runs (209 to 210 atoms): 1,316 to 1,580 s each on 32 vCPUs (AMD EPYC).", "single points with a core hole in VASP, in PBEsol, then r²SCAN, then HSE06, 11 runs (209 to 210 atoms): 751 to 2,046 s each on 32 vCPUs (AMD EPYC, Intel Xeon)."]}